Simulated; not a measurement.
{"formula": "BaFe2(P2O7)2", "space_group": "C2/c", "property": "a calculation that gave no result", "of": {"calculation": "magnetocrystalline anisotropy", "settings": {"functional": "r2SCAN", "self-consistent": false}}, "method": {"name": "magnetocrystalline anisotropy, for the crystal as relaxed in r²SCAN+U (U = 2.5 eV on Fe)", "program": "dft"}, "notes": ["The remaining notes are on the crystal's structure and ground state.", "A real form can lie above another if it is made at high pressure or temperature. DFT can also misrank two forms, as r²SCAN puts rutile above anatase, and hcp Co above bcc.", "In our tests on oxides, the gap in r²SCAN with a U missed measured ones by 0.5 eV on average, and was about as often too wide as too narrow.", "r²SCAN+U can choose the wrong magnetic order, or give one to a crystal that really has none."], "caution": "The crystal's structure or ground state is in some doubt; see the notes after the results.", "structure": {"cell": {"a": 10.64, "b": 10.485, "c": 9.71, "beta": 103.21}, "sites": [["Ba", "4c", 0.25, 0.25, 0], ["Fe", "4a", 0, 0, 0], ["Fe", "4e", 0, 0.4506, 0.25], ["P", "8f", 0.0596, 0.3096, 0.5571], ["P", "8f", 0.2194, 0.0436, 0.2992], ["O", "8f", 0.0217, 0.1739, 0.5848], ["O", "8f", 0.0336, 0.4014, 0.8941], ["O", "8f", 0.0654, 0.3304, 0.4051], ["O", "8f", 0.1261, 0.0821, 0.1631], ["O", "8f", 0.1556, 0.0078, 0.4176], ["O", "8f", 0.1821, 0.4421, 0.2146], ["O", "8f", 0.1999, 0.3262, 0.6589]], "relaxed_in": "r²SCAN+U (U = 2.5 eV on Fe)", "starting_structure": "a measured one from the Crystallography Open Database"}, "ground_state": {"method": "r²SCAN+U", "program": "dft", "energy_above_hull_meV_per_atom": 8, "magnetic_order": "ferrimagnetic"}, "notes_on_the_results": {"notes": ["The anisotropy is not settled, since the spins' response to spin–orbit coupling comes out unstable. An unstable response may be the method's fault, or the calculated collinear order may be no minimum.", "The remaining notes are on the crystal's structure and ground state.", "The crystal lies 8 meV per atom above another structure of this formula, a measured one (COD 1562446) in space group P-1.", "Its opposed Fe moments are equal, as in an antiferromagnet, and it counts as ferrimagnetic only because no symmetry relates their sites."]}, "run_times": {"this_calculation": ["r²SCAN single point with force-theorem magnetic anisotropy, stopped by an error, 3 runs (42 atoms, 18 k-points, spin-polarised): 69 s to 1.7 min each on 16 vCPUs (AMD EPYC), summing to 4.1 min."]}}